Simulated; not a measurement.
{"molecule": "BaH2", "what": "The cross section and rate for the ionisation of barium dihydride by electrons, with its polarisability, in the gas", "formula": "H2Ba", "about": "Each species is calculated as one molecule in vacuum, in its lowest form found. Molecules are chosen to fill series, and some have never been made.", "series": ["The ions of MH2, in the gas", "The ions of BaX2, in the gas"], "method": {"structure": "The lowest form found of the neutral, a singlet, from starts that the learned potential OrbMol-v2 proposed. It was relaxed in ωB97X-D3(BJ), in PySCF.", "cross_section": "The binary-encounter-Bethe (BEB) model of Kim and Rudd (Phys. Rev. A 50, 3954), a formula with no fitted constant, on the binding and kinetic energies of Hartree–Fock orbitals from PySCF 2.15.1. Those are in def2-TZVP. The level with the largest share (93%) of the orbital that ωB97X-D3(BJ)'s ion lacks is moved to ωB97M-V's vertical ionisation energy, as is any that lies above that, and the others keep Hartree–Fock's energies, which are often too deep. The rates depend strongly on those levels, so they're rougher than the peak. It's the total over all the ions that a collision gives, but leaves out excitation followed by autoionisation. Orbitals of like energies are listed together. Atoms beyond Ne have that basis uncontracted, and SBKJC core potentials, after Huo and Kim (Chem. Phys. Lett. 319, 576). Ionisation from those cores is left out. Ba's 5p shell would add 12% to BaF2's peak.", "on_G₀W₀'s_levels": "The same sum, on ωB97X-D3(BJ)'s orbitals in that basis, with their binding energies from PySCF's G₀W₀ (density-fitted, by analytic continuation), and with no level moved. Each estimates a band of the photoelectron spectrum, without spin–orbit coupling, though beyond about 20 eV a real band often breaks up into satellites. Levels that DFT puts deeper than 40 eV only keep DFT's energies, and are marked so. A level's make-up is Löwdin's, in the free atoms' orbitals.", "dipole_and_polarisability": "ωB97M-V without its VV10 term, in PySCF, with all electrons in x2c-TZVPPall and diffuse functions. The polarisability is the electronic part alone, from the dipole in small static fields."}, "checks_against_measurements": ["On 13 measured peak cross sections of main-group molecules (etchants, CO2 and halides of Si, Ga, Ge and Sn), BEB on Hartree–Fock's levels is off by a mean of 1.54 Å² (20.6%), and it misses the limits that were set beforehand (20% in values, 50% in their differences, and 85% of those with the right sign). Its mean signed error is -9.8%, and its largest is 3.71 Å². Its differences between related molecules are 38% off, and 10 of the 11 that are clearly not zero have the right sign. On those 13, BEB on G₀W₀'s levels is off by 22.7%, and misses the limits too. On 7 more (alcohols, oxides of nitrogen and C2H2), which are too few to judge, the two are off by 12.5% and 20.6%, or 16.1% and 19.5% with a rough value for SiMe4.", "The rates, and the cross sections away from the peak, aren't checked.", "On 240 measured photoelectron bands up to 20 eV, of 50 small closed-shell molecules with no metal (matched in order), G₀W₀ is off by a mean of 0.24 eV (1.6%) and at most 1.0 eV, which passes the limit of 3% that was set beforehand. On 58 measured first bands of closed shells, many with heavy atoms, G₀W₀ is off by a mean of 0.15 eV (1.3%) and at most 0.5 eV, which passes the limit of 3% that was set beforehand. Radicals' aren't checked.", "On 16 measured polarisabilities (of hydrides, halides, three metallocenes and OsO4), ωB97M-V is off by a mean of 0.31 Å³ (3.6%), which passes the limit of 6% that was set beforehand, as do its trends. It had no case like this one, so this counts as unchecked."], "vertical_ionisation_energy_eV": {"ωB97M-V": 7.51, "PBE0-D3(BJ)": 7.21, "r²SCAN-D4": 7.04, "B2GP-PLYP-D3(BJ)": 7.26, "CCSD(T)": 7.41}, "Hartree–Fock_orbitals_[binding_eV,kinetic_eV,electrons]": [[7.6, 10.4, 2, "moved to the ionisation energy"], [8.0, 9.1, 2]], "BEB_cross_section_Å²": {"8 eV": 0.232, "10 eV": 2.0, "12 eV": 3.52, "15 eV": 5.16, "20 eV": 6.71, "30 eV": 7.74, "50 eV": 7.48, "70 eV": 6.74, "100 eV": 5.74, "200 eV": 3.8, "500 eV": 1.95, "1000 eV": 1.12}, "its_peak": {"eV": 35, "Å²": 7.81}, "BEB_rate_coefficient_for_Maxwellian_electrons_m³_per_s": {"kT = 2 eV": {"value": 1.9e-15, "with_the_methods'_highest_and_lowest_ionisation_energies": [1.9e-15, 2.3e-15]}, "kT = 3 eV": {"value": 8.7e-15, "with_the_methods'_highest_and_lowest_ionisation_energies": [8.7e-15, 1e-14]}, "kT = 5 eV": {"value": 3.3e-14, "with_the_methods'_highest_and_lowest_ionisation_energies": [3.3e-14, 3.7e-14]}, "kT = 10 eV": {"value": 9.9e-14, "with_the_methods'_highest_and_lowest_ionisation_energies": [9.9e-14, 1.1e-13]}}, "on_G₀W₀'s_levels": {"G₀W₀_levels_[binding_eV,kinetic_eV,electrons,make-up]": [[7.1, 10.8, 2, "91% H 1s"], [7.6, 9.2, 2, "76% H 1s"]], "BEB_cross_section_Å²": {"8 eV": 0.654, "10 eV": 2.64, "12 eV": 4.26, "15 eV": 5.96, "20 eV": 7.53, "30 eV": 8.51, "50 eV": 8.11, "70 eV": 7.27, "100 eV": 6.17, "200 eV": 4.06, "500 eV": 2.08, "1000 eV": 1.19}, "its_peak": {"eV": 34, "Å²": 8.55}, "BEB_rate_coefficient_for_Maxwellian_electrons_m³_per_s": {"kT = 2 eV": 2.5e-15, "kT = 3 eV": 1.1e-14, "kT = 5 eV": 3.9e-14, "kT = 10 eV": 1.1e-13}, "agreement": "Its first level, at 7.14 eV, is 5% below ωB97M-V's vertical ionisation energy. Its peak is 9% above that on Hartree–Fock's levels, and its rate at kT = 3 eV is 24% above theirs."}, "in_ωB97M-V": {"dipole_moment_D": 7.2, "mean_polarisability_Å³": 9.18}, "atoms_in_ωB97X-D3(BJ)_Å": "Ba 0.000 0.000 0.000; H 2.241 0.243 -0.311; H -1.378 0.633 -1.697", "run_times": ["ωB97X-D3(BJ) relaxations of a neutral species, with its vibrations, and its single points in four functionals and with spin–orbit coupling, and its ions at that structure, its Hartree–Fock orbitals and its dipole in small fields, in PySCF (3 atoms): 62 s on 4 vCPUs (AMD EPYC).", "ωB97X-D3(BJ) single points of a neutral and its cation, with the neutral's Hartree–Fock orbitals and G0W0 levels, in PySCF (3 atoms): 8 s on 4 vCPUs (AMD EPYC)."]}